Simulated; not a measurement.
{"formula": "Ga4Sn", "space_group": "C2/m", "property": "electric field gradients and quadrupole couplings", "method": {"name": "r²SCAN", "program": "dft", "known_error": "In our tests on 74 crystals, 83 quadrupole couplings of various elements lay typically 10% from the measured ones, and within 25% four times in five, though small ones can be far off."}, "notes": ["The gradients are for atoms at rest. Vzz is the tensor's principal value of largest size. A coupling is the size of eQVzz/h, for the isotope's tabulated quadrupole moment Q (Stone, IAEA, INDC(NDS)-0833, 2021). A site's number counts its element's sites in the structure's order.", "Spin–orbit coupling is left out, which can move the gradients at and beside Sn. In our tests it moved some heavy elements' by next to nothing, and Bi's in Bi₂Se₃ by over half.", "The remaining notes are on the crystal's structure and ground state.", "r²SCAN puts grey tin, the reference for Sn, about 0.1 eV per atom too far below white tin, the metal (against the real difference in Mehl et al., arXiv:2010.07168). So a metal's formation energy can be about 0.1 eV too high for each Sn atom, as our fit to measured intermetallics also finds, with a wide scatter. That changes its energy above the hull only where elemental Sn is a competing phase."], "caution": "Some of these results are doubtful; see the notes after them.", "values": {"sites": {"Ga1": {"Vzz_1e21_V_per_m2": 7.33, "asymmetry": 0.36, "Vzz_axis": "at 70° to its shortest bond (to Ga)", "isotope": "69Ga", "quadrupole_coupling_size_MHz": 30.3, "highest_NQR_line_MHz": 15.5}, "Ga2": {"Vzz_1e21_V_per_m2": 6.7, "asymmetry": 0.34, "Vzz_axis": "at 71° to its shortest bond (to Ga)", "isotope": "69Ga", "quadrupole_coupling_size_MHz": 27.7, "highest_NQR_line_MHz": 14.1}, "Sn": {"Vzz_1e21_V_per_m2": 5.33, "asymmetry": 0.14}}}, "structure": {"cell": {"a": 7.741, "b": 4.255, "c": 6.589, "beta": 101.61}, "sites": [["Ga", "4i", 0.2892, 0, 0.6618], ["Ga", "4i", 0.3771, 0, 0.2824], ["Sn", "2a", 0, 0, 0]], "relaxed_in": "r²SCAN", "starting_structure": "a calculated one from the Alexandria database"}, "ground_state": {"method": "r²SCAN", "program": "dft", "energy_above_hull_meV_per_atom": 107, "magnetic_order": "none"}, "notes_on_the_results": {"notes": ["By Löwdin's projections, Ga1's p orbital along the axis of Vzz holds 0.54 electrons, and the two across it 0.69 each on average; Ga2's p orbital along the axis of Vzz holds 0.60 electrons, and the two across it 0.73 each on average. These counts move charge from anions to cations, so they compare only between sites with like neighbours, and to about 0.03 electron. In our tests an imbalance of under 0.2 electron followed the gradient poorly.", "At Sn, a coarser mesh of k-points may change the gradient by up to a quarter, or by 0.04 × 10²¹ V/m² where it is small.", "The remaining notes are on the crystal's structure and ground state.", "Started from a learned potential's guess instead, DFT relaxes the crystal into another form, with space group P-3m1 and 20.90 Å³ per atom, which is 24 meV per atom lower, and which the energy above the hull doesn't count."]}, "run_times": {"this_property": ["r²SCAN single point with electric field gradients, 2 runs (5 atoms): 13 s (1,800 k-points) and 23 s (3,840 k-points) on 16 vCPUs (AMD EPYC).", "r²SCAN single point (5 atoms, 960 k-points): 28 s on 4 vCPUs (AMD EPYC).", "Together these used 11 vCPU-minutes."]}}